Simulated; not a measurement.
{"formula": "Y5Al3C4", "space_group": "P4/mbm", "property": "electric field gradients and quadrupole couplings", "method": {"name": "r²SCAN", "program": "dft", "known_error": "In our tests on 74 crystals, 83 quadrupole couplings of various elements lay typically 10% from the measured ones, and within 25% four times in five, though small ones can be far off."}, "notes": ["The gradients are for atoms at rest. Vzz is the tensor's principal value of largest size. A coupling is the size of eQVzz/h, for the isotope's tabulated quadrupole moment Q (Stone, IAEA, INDC(NDS)-0833, 2021). A site's number counts its element's sites in the structure's order."], "caution": "Some of these results are doubtful; see the notes after them.", "values": {"sites": {"Y1": {"Vzz_1e21_V_per_m2": -9.94, "asymmetry": 0.28}, "Y2": {"Vzz_1e21_V_per_m2": 6.52, "asymmetry": 0.36}, "Al1": {"Vzz_1e21_V_per_m2": 1.67, "asymmetry": 0.0, "Vzz_axis": "along c", "isotope": "27Al", "quadrupole_coupling_size_MHz": 5.9, "highest_NQR_line_MHz": 1.77}, "Al2": {"Vzz_1e21_V_per_m2": 3.87, "asymmetry": 0.21, "Vzz_axis": "at right angles to c", "isotope": "27Al", "quadrupole_coupling_size_MHz": 13.7, "highest_NQR_line_MHz": 4.08}, "C1": {"Vzz_1e21_V_per_m2": -1.2, "asymmetry": 0.38}, "C2": {"Vzz_1e21_V_per_m2": 1.31, "asymmetry": 0.65}}}, "structure": {"cell": {"a": 10.904, "c": 3.514}, "sites": [["Y", "2c", 0, 0.5, 0.5], ["Y", "8i", 0.0504, 0.2293, 0], ["Al", "2b", 0, 0, 0.5], ["Al", "4h", 0.2043, 0.7043, 0.5], ["C", "4g", 0.1329, 0.6329, 0], ["C", "4h", 0.3378, 0.8378, 0.5]], "relaxed_in": "r²SCAN", "starting_structure": "a calculated one from the Materials Project"}, "ground_state": {"method": "r²SCAN", "program": "dft", "energy_above_hull_meV_per_atom": 10, "magnetic_order": "none"}, "notes_on_the_results": {"notes": ["At Al1, a coarser mesh of k-points changes the gradient by 8%.", "By Löwdin's projections, Al1's p orbital along the axis of Vzz holds 0.78 electrons, and the two across it 0.91 each on average; Al2's p orbital along the axis of Vzz holds 0.67 electrons, and the two across it 0.60 each on average. These counts move charge from anions to cations, so they compare only between sites with like neighbours, and to about 0.03 electron. In our tests an imbalance of under 0.2 electron followed the gradient poorly.", "At Y1, Y2, C1 and C2, a coarser mesh of k-points may change the gradient by up to a quarter, or by 0.04 × 10²¹ V/m² where it is small."]}, "run_times": {"this_property": ["r²SCAN single point with electric field gradients, 2 runs (24 atoms): 10 s (224 k-points) and 14 s (450 k-points) on 16 vCPUs (AMD EPYC).", "r²SCAN single point (24 atoms, 224 k-points): 17 s on 16 vCPUs (AMD EPYC).", "Together these used 11 vCPU-minutes."]}}